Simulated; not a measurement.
{"formula": "CaSiP2", "space_group": "I-42d", "property": "orbital make-up of the electronic states", "method": {"name": "r²SCAN, with Löwdin's projections of the states", "program": "our DFT code", "known_error": "In our tests on 61 crystals, our DFT code and VASP agreed within 0.05 eV on a centre and 1 point on a share nine times in ten, but another choice of orbitals often changes a share by 10 to 60% of itself, and typically moves a centre by 0.1 eV, or by 0.3 for an early metal's d and 0.7 for a metal's p."}, "notes": ["Our DFT code projects the states on free atoms' orbitals, made orthogonal by Löwdin's method, and our own script averages over energy, so counts and shares are approximate.", "A shell's centre is the mean energy of the middle 80% of its filled states, over all its element's atoms, and its marks are the means around their 10% and 90% points. Its count includes its share of the bonds, so a formally empty shell has one too.", "Energies are from the valence-band top, and states are counted down to −17 eV. A shell may have gaps between its marks, so its centre is a mean and needn't be a level. Weight in a distant band can pull a mark far out, and the centre too.", "The shares of the highest filled and the lowest empty state are means over any states that are degenerate with them. Those within 0.3 eV can differ, since a flatter band nearby can outweigh that state.", "The rest of the states lies in shells that aren't named, such as most elements' outer s, or in no orbital, as between the atoms. Most metals' empty p shells aren't projected on, so their neighbours' counts and shares take in part of that weight.", "The empty d shell of Ca is projected on for the shares, and not for the counts.", "The d shell of Ca is wide enough to take in part of the neighbours' states, so its weight in the filled states can be too high.", "The remaining notes are on the crystal's structure and ground state.", "The gap in r²SCAN is typically 20 to 30% too narrow, by our tests."], "caution": "The crystal's structure or ground state is in some doubt; see the notes after the results.", "values": {"filled_shells": {"Si 3p": {"electrons_per_atom": 2.5, "centre_eV": null, "lower_mark_eV": null, "upper_mark_eV": -2.2}, "P 3p": {"electrons_per_atom": 4.2, "centre_eV": -2.8, "lower_mark_eV": -6.3, "upper_mark_eV": -1.1}}, "shares_within_0.3_eV_of_the_valence_band_top_percent": {"P 3p": 89, "Ca 3d": 4, "Si 3p": 2, "the rest": 6}, "shares_within_0.3_eV_of_the_conduction_band_bottom_percent": {"Ca 3d": 39, "P 3p": 16, "Si 3p": 9, "the rest": 36}, "shares_of_the_highest_filled_state_percent": {"P 3p": 91, "Ca 3d": 4, "Si 3p": 1, "the rest": 4}, "shares_of_the_lowest_empty_state_percent": {"Ca 3d": 42, "P 3p": 13, "Si 3p": 6, "the rest": 39}}, "structure": {"cell": {"a": 6.594, "c": 7.969}, "sites": [["Ca", "4a", 0, 0, 0], ["Si", "4b", 0, 0, 0.5], ["P", "8d", 0.3278, 0.25, 0.125]], "relaxed_in": "r²SCAN", "starting_structure": "a calculated one from the Alexandria database"}, "ground_state": {"method": "r²SCAN", "program": "our DFT code", "energy_above_hull_meV_per_atom": 27, "magnetic_order": "none"}, "notes_on_the_results": {"notes": ["Part of Si 3p lies far down, among the s bands, which pull its lower mark down to −11.0 eV, and can pull its centre too, which comes out at −5.84 eV, so neither is given as a value.", "The remaining notes are on the crystal's structure and ground state.", "Another structure of this formula, one from the Materials Project in space group P4_12_12, lies 13 meV per atom below the crystal."]}, "run_times": {"this_property": ["Our DFT code, r²SCAN single point with density of states, 2 runs (8 atoms, 6×6×6 k-mesh, 12×12×12 k-mesh for the density of states): 12 to 18 s each on 16 vCPUs (AMD EPYC).", "Of these, the runs added for the analysis of the shells (methods run: r²SCAN) used 3.2 vCPU-minutes.", "Of these, the runs added for the analysis of the band edges (methods run: r²SCAN) used 4.8 vCPU-minutes.", "A calculation may also rest on runs that weren't added for it."]}}